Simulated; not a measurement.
{"formula": "K3TlU2Se6", "space_group": "C2/m", "property": "band gap", "method": {"name": "HSE06, without phonons or spin–orbit coupling", "program": "dft", "known_error": "We have no test on such magnets, and in our tests on four magnetic dioxides of actinides HSE06 missed the measured gap by 0.3 eV on average."}, "notes": ["The least direct gap is taken within one spin.", "Spin–orbit coupling, which is left out, splits a partly filled f shell, and may change this gap markedly.", "Coordinates of k are in the reciprocal axes of the conventional cell.", "The remaining notes are on the crystal's structure and ground state.", "A partly filled 5f shell has several states in r²SCAN, and a calculation can end in one that is up to 0.1 eV per atom above the lowest, with another gap and another ranking of the magnetic orders.", "The ground state's moments on uranium are the spins alone, without the orbital moments that spin–orbit coupling brings. The real moments on uranium, and their order, may be quite different, or they may vanish.", "r²SCAN puts the filled 5f levels of uranium too high and the empty ones too low, so the real gap may be much wider than r²SCAN's.", "r²SCAN+rVV10 can choose the wrong magnetic order, or give one to a crystal that really has none."], "caution": "The crystal's structure or ground state is in some doubt; see the notes after the results.", "values": {"band_gap_eV": 1.55, "gap_type": "between opposite spins", "valence_top_at": "zone-boundary point k = (0, 0, 0.5)", "conduction_bottom_at": "Γ", "least_direct_gap_eV": 1.62, "least_direct_gap_at": "zone-boundary point k = (0, 0, 0.5)", "band_gap_with_spin_orbit_eV": null}, "structure": {"cell": {"a": 19.234, "b": 4.317, "c": 9.143, "beta": 103.29}, "sites": [["K", "2a", 0, 0, 0], ["K", "4i", 0.3479, 0, 0.6592], ["Tl", "2c", 0, 0, 0.5], ["U", "4i", 0.3312, 0, 0.1663], ["Se", "4i", 0.1747, 0, 0.6314], ["Se", "4i", 0.177, 0, 0.0598], ["Se", "4i", 0.4746, 0, 0.2352]], "relaxed_in": "r²SCAN+rVV10", "starting_structure": "a calculated one from the Alexandria database"}, "ground_state": {"method": "r²SCAN+rVV10", "program": "dft", "energy_above_hull_meV_per_atom": 27, "band_gap_eV": 0.55, "band_gap_with_spin_orbit_eV": 0.48, "magnetic_order": "ferromagnetic", "kind_of_order_is_decided_in_this_method": false}, "notes_on_the_results": {"notes": ["The valence top is in the minority spin, and the conduction bottom in the other.", "HSE06 with spin–orbit coupling isn't set up here for magnets. The change that the coupling makes in r²SCAN+rVV10 would leave a gap of 1.48 eV, but what it does to this partly filled shell there needn't hold in HSE06.", "The remaining notes are on the crystal's structure and ground state.", "The magnetic order is undecided, since an order that lay near or below parallel spins in rougher runs has no final run on this structure.", "Relaxing the crystal in its magnetic order failed or led to another order, so its structure is not its own minimum.", "A distortion to a lower symmetry strains the crystal by up to 0.3%, which is averaged out in the structure that is given."]}, "run_times": {"this_property": ["HSE06 single point with band energies, 2 runs (12 atoms, 20 k-points, bands at 8 k-points, spin-polarised): 30 to 68 min each on 16 vCPUs (Intel Xeon).", "PBEsol+U single point, 2 runs (12 atoms, 12 k-points, spin-polarised): 21 s to 6.6 min each on 4 vCPUs (Intel Xeon).", "PBEsol+U search for the lowest filling of the orbitals (12 atoms, 12 k-points, spin-polarised, light settings): 5.2 min on 4 vCPUs (Intel Xeon).", "Together these used 27 vCPU-hours."]}}